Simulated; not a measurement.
{"subject": "In₂O₃ with Y on 6.25% of the In sites (1.9×10²¹ cm⁻³)", "series": ["Dopants on 6.25% of the In sites of In₂O₃ (1.9×10²¹ cm⁻³)", "Y on In in In₂O₃"], "host": {"name": "In₂O₃", "space_group": "Ia-3", "conventional_vectors_ang": {"a": [0.0, 0.0, -10.157], "b": [0.0, 10.157, 0.0], "c": [10.157, 0.0, 0.0]}, "about": "Its lattice was relaxed beforehand in our DFT code, with r²SCAN.", "conduction_edge_at": "Γ", "valence_edge_at": "0.19 of the way from Γ to H"}, "cell": {"about": "One neutral dopant in a periodic cell with the undoped lattice, so the dopants form an ordered array, all of them substitutional, with no pairs, clusters or compensating defects. It doesn't show whether so much can be dissolved, or how much of it would be active in a real sample. In particular, one neutral dopant can't form a negative DX centre by taking another's electron.", "formula": "In15O24Y", "nearest_dopants_apart_ang": 8.8, "vectors_ang": [[-5.078, 5.078, 5.078], [5.078, -5.078, 5.078], [5.078, 5.078, -5.078]]}, "structure": {"method": "r²SCAN in VASP 6.6.1 (our patched build), on a k-mesh of 3×3×3, through Γ, with our own optimiser. PBEsol first relaxed 12 starts with no symmetry in a cell of 80 atoms: the dopant on each of the 2 distinct sites, and on the best one or two, with its neighbours moved out or in, with a bond broken in either of two ways, and shaken. r²SCAN then relaxed the lowest few there, each with the symmetry that it nearly had, and the best once more with no symmetry and a bond stretched. The lowest, and up to three others that might be lower at this concentration, were then relaxed in this cell. A form with less symmetry is taken only if it's lower by about 0.03 eV. In r²SCAN, a dopant whose valence differs from the replaced atom's began with a moment, and unless one is given lost it, or was lower without it. A hybrid's own relaxation, which wasn't run, might trap a carrier that this leaves free.", "site": "In 24d, beside 6 O", "point_group": "2", "keeps_the_site's_symmetry": true, "dopant's_move_ang": 0.0, "bonds_ang": ["O 2.200", "O 2.200", "O 2.253", "O 2.253", "O 2.300", "O 2.300"], "the_replaced_atom's_bonds_ang": ["O 2.135", "O 2.135", "O 2.205", "O 2.205", "O 2.228", "O 2.228"], "atoms_near_the_dopant_ang": ["Y 0.000 0.000 0.000", "O -1.591 -0.997 -1.147", "O -1.591 0.997 1.147", "O 0.809 -1.362 1.602", "O 0.809 1.362 -1.601", "O 1.248 -1.484 -1.238", "O 1.248 1.484 1.238", "In 2.211 0.006 2.552", "In 2.211 -0.006 -2.552", "In 2.210 2.554 -0.350", "In 2.210 -2.554 0.350", "In -0.356 2.209 2.556", "In -0.356 -2.209 -2.556", "O 3.534 0.967 -1.112", "O 3.534 -0.967 1.112", "In -2.905 -0.017 -2.553", "In -2.905 0.017 2.553", "In -0.336 2.890 -2.550", "In -0.336 -2.890 2.550", "In -2.899 2.548 0.344", "In -2.899 -2.548 -0.344", "O -1.455 -1.337 3.492", "O -1.455 1.337 -3.492", "O 0.856 -0.965 -3.965", "O 0.856 0.965 3.965"], "other_forms": [{"energy_over_it_eV": 0.08, "site": "In 8b, beside 6 O", "point_group": "-3", "keeps_the_site's_symmetry": true, "dopant's_move_ang": 0.0, "bonds_ang": ["O 2.254", "O 2.254", "O 2.254", "O 2.254", "O 2.254", "O 2.254"]}], "notes": ["Another site or form lies close, and the other methods might prefer it."]}, "lattice_strain": {"method": "r²SCAN in VASP 6.6.1 (our patched build): the doped cell's stress, less the undoped cell's and corrected for the plane waves' cutoff and the forces left on its atoms, over the host's stiffness. This is the strain that would free the cell, to first order, averaged over the dopant's orientations. It includes the free carriers' own effect. The bands below are at the undoped lattice, and the gap's further change is the undoped host's under this strain, in r²SCAN.", "known_error": "Against measured lattices, for 17 dopants in Si, Ge, diamond, GaAs, GaSb and two oxides, the median error in the strain over the dopants' density was 0.25 Å³, or 9%, with every sign right, which passed our check. In those oxides, Nb's in SrTiO₃ was 1% too large, and Sn's in In₂O₃ 37% too small. It has no layered host.", "mean_linear_strain_percent": 0.297, "linear_strain_over_the_dopants'_density_ang3": 1.55, "gap's_further_change_eV": -0.05}, "bands": {"method": "Each method is a self-consistent run in VASP 6.6.1 (our patched build) on the structure above, with a Gaussian smearing of 0.08 eV and no spin–orbit coupling. Our own script unfolds its orbitals by projecting them on the host's Bloch states. A doped cell's band edge is where most of the weight of the host's edge state has gone, so the dopant's own states may lie in the gap beyond it. Where the dopant splits degenerate states, an edge or valley is the mean of those that fold onto one k-point of the cell. Changes are from the same cell with no dopant, and an edge's own shift is against the mean potential at the cores of the host's atoms beyond the dopant's neighbours. A share on an atom is that of the weight within all the atoms' spheres. Carriers count as free where over half of their orbital (or 35%, if that gives a whole number of them) lies on the host's few states nearest the edge, or nearly all on its nearest dozen, and the edge itself holds some. Two filled orbitals that share one such state evenly count as one. The plane waves reach 430 eV, with the PAW files In_d_GW, O_GW and Y_sv.", "known_error": "For 11 isovalent dopants in tetrahedral hosts and In₂O₃, HSE06's change of gap, with the lattice free, always had the measured sign, and a median error of 0.02 eV, or 18% (15 to 34% in the meta-GGAs). It missed our check on the differences between one host's dopants. In our tests on F in ZnO and Al in Si, a cutoff of 620 eV with finer grids moved the meta-GGAs' change of gap, Fermi level and mass by at most 1%. For Al in 54 atoms of Si, a finer k-mesh moved HSE06's by 3%, 1% and under 1%. The array's shape matters. For 147 dopants in two shapes of cell, scaled to one concentration, r²SCAN's change of gap differed by a median of 0.012 eV (28% of it), and for one in ten by over 0.04 eV, or more than its own size. ", "HSE06, a screened hybrid": {"k_mesh": "2×2×2, shifted off Γ", "spin": "It was run without spin.", "outcome": "It gives no free carriers.", "undoped_gap_eV": 2.587, "gap_change_eV": 0.232, "conduction_edge": {"shift_eV": 0.199, "weight_kept_percent": 93, "on_the_dopant_percent": 1.4}, "valence_edge": {"shift_eV": -0.033, "weight_kept_percent": 94, "on_the_dopant_percent": 0.3, "split_between": [{"shift_eV": -0.111, "weight_percent": 14}, {"shift_eV": -0.013, "weight_percent": 78}]}, "gap_between_the_cell's_filled_and_empty_bands_at_the_k_points_run_eV": 2.793, "conduction_band_at_the_level_that_one_electron_for_each_dopant_would_reach": {"slope_over_the_undoped_band's": 0.99, "with_only_the_seven_nearest_put_down_to_the_array": 0.99, "with_the_array's_own_slowing": 0.97, "weight_kept_percent": 95, "on_the_dopant_percent": 1.3, "mostly_in_its_shell": "s", "on_the_replaced_atom_when_undoped_percent": 3.2}}, "r²SCAN, a meta-GGA": {"k_mesh": "5×5×5, through Γ", "spin": "It was run without spin.", "outcome": "It gives no free carriers.", "undoped_gap_eV": 1.647, "gap_change_eV": 0.237, "conduction_edge": {"shift_eV": 0.202, "weight_kept_percent": 92, "on_the_dopant_percent": 1.5}, "valence_edge": {"shift_eV": -0.035, "weight_kept_percent": 95, "on_the_dopant_percent": 0.4, "split_between": [{"shift_eV": -0.104, "weight_percent": 17}, {"shift_eV": -0.014, "weight_percent": 76}]}, "gap_between_the_cell's_filled_and_empty_bands_at_the_k_points_run_eV": 1.858, "conduction_band_at_the_level_that_one_electron_for_each_dopant_would_reach": {"slope_over_the_undoped_band's": 0.99, "with_only_the_seven_nearest_put_down_to_the_array": 0.99, "with_the_array's_own_slowing": 0.97, "weight_kept_percent": 95, "on_the_dopant_percent": 1.3, "mostly_in_its_shell": "s", "on_the_replaced_atom_when_undoped_percent": 3.4}}, "TASK, a meta-GGA made for band gaps": {"k_mesh": "5×5×5, through Γ", "spin": "It was run without spin.", "outcome": "It gives no free carriers.", "undoped_gap_eV": 2.665, "gap_change_eV": 0.245, "conduction_edge": {"shift_eV": 0.209, "weight_kept_percent": 93, "on_the_dopant_percent": 1.3}, "valence_edge": {"shift_eV": -0.036, "weight_kept_percent": 95, "on_the_dopant_percent": 0.3, "split_between": [{"shift_eV": -0.106, "weight_percent": 18}, {"shift_eV": -0.014, "weight_percent": 76}]}, "gap_between_the_cell's_filled_and_empty_bands_at_the_k_points_run_eV": 2.886, "conduction_band_at_the_level_that_one_electron_for_each_dopant_would_reach": {"slope_over_the_undoped_band's": 0.99, "with_only_the_seven_nearest_put_down_to_the_array": 0.99, "with_the_array's_own_slowing": 0.96, "weight_kept_percent": 94, "on_the_dopant_percent": 1.1, "mostly_in_its_shell": "s", "on_the_replaced_atom_when_undoped_percent": 3.3}}, "LAK, a meta-GGA made for gaps and bonding": {"k_mesh": "5×5×5, through Γ", "spin": "It was run without spin.", "outcome": "It gives no free carriers.", "undoped_gap_eV": 1.915, "gap_change_eV": 0.231, "conduction_edge": {"shift_eV": 0.196, "weight_kept_percent": 93, "on_the_dopant_percent": 1.5}, "valence_edge": {"shift_eV": -0.035, "weight_kept_percent": 95, "on_the_dopant_percent": 0.3, "split_between": [{"shift_eV": -0.102, "weight_percent": 17}, {"shift_eV": -0.015, "weight_percent": 76}]}, "gap_between_the_cell's_filled_and_empty_bands_at_the_k_points_run_eV": 2.12, "conduction_band_at_the_level_that_one_electron_for_each_dopant_would_reach": {"slope_over_the_undoped_band's": 0.99, "with_only_the_seven_nearest_put_down_to_the_array": 0.99, "with_the_array's_own_slowing": 0.97, "weight_kept_percent": 95, "on_the_dopant_percent": 1.4, "mostly_in_its_shell": "s", "on_the_replaced_atom_when_undoped_percent": 3.4}}, "agreement": "The methods agree on the number of free carriers. At the undoped lattice the gap widens in HSE06, r²SCAN, TASK and LAK."}, "repeat_in_a_second_code": {"method": "This case was drawn to be run in PBEsol in both VASP and Quantum ESPRESSO 7.5 (PseudoDojo's norm-conserving potentials, at 90 Ry), on the same structure and k-points. That tests the programs and potentials, and not the functional or our unfolding, since both take VASP's weights. Nor are these strains predictions, as the atoms aren't at rest in PBEsol.", "gap_change_eV": {"VASP": 0.245, "Quantum ESPRESSO": 0.246, "difference_percent": 0}, "conduction_band's_slope_over_the_undoped_one's": {"VASP": 0.995, "Quantum ESPRESSO": 0.994, "difference_percent": 0}, "linear_strain_over_the_dopants'_density_ang3": {"VASP": 1.27, "Quantum ESPRESSO": 1.23, "difference_percent": -3}}, "run_times": ["PBEsol bands of the doped cell in Quantum ESPRESSO (40 atoms): 373 s on 32 vCPUs (AMD EPYC).", "PBEsol bands of the undoped cell in Quantum ESPRESSO (40 atoms): 189 s on 32 vCPUs (Intel Xeon)."]}